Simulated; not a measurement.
{"formula": "C5H9LuN2O8", "space_group": "C222_1", "property": "second-order optical susceptibility", "method": {"name": "r²SCAN perturbation theory to third order, for the electrons at low frequency with the ions held, on the structure from r²SCAN+rVV10", "program": "The DFT code, with our own scripts for the figures over directions", "known_error": "In our tests on 17 crystals with gaps over 1.5 eV in r²SCAN, a main entry was typically 15% from the one measured with infrared light and at worst 3 times it, in NaNO₂, and small entries were far rougher."}, "notes": ["The response has local fields but no excitons, and keeps r²SCAN's own gap, which is about 5.1 eV on its k-mesh, though a mesh can miss the band edges.", "d is half of χ⁽²⁾, in Voigt's notation with x, y and z along a, b and c. Symmetry, and Kleinman's at low frequency, gives the entries that aren't listed, and all change sign in the inverted crystal.", "A powder's d is Kurtz and Perry's root mean square over orientations, which ignores phase matching. The largest d is a size, without its sign.", "Miller's ratio is the powder's d over the cube of the mean linear susceptibility.", "The groups that contain hydrogen are held in one orientation here. In a real crystal such groups often turn or are disordered, which can average their share of the effect away.", "The remaining notes are on the crystal's structure and ground state.", "The gap in r²SCAN+rVV10 is typically 20 to 30% too narrow, by our tests."], "structure": {"cell": {"a": 6.561, "b": 18.155, "c": 8.287}, "sites": [["N", "8c", 0.1417, 0.0603, 0.1662], ["H", "4a", 0.747, 0, 0], ["H", "4b", 0, 0.1537, 0.25], ["H", "4b", 0, 0.8111, 0.25], ["H", "8c", 0.1605, 0.0046, 0.1724], ["H", "8c", 0.2093, 0.2088, 0.4417], ["H", "8c", 0.2396, 0.0915, 0.0994], ["Lu", "4b", 0, 0.3567, 0.25], ["C", "4a", 0.5788, 0, 0], ["C", "4b", 0, 0.0937, 0.25], ["C", "4b", 0, 0.8717, 0.25], ["C", "8c", 0.2343, 0.2554, 0.5251], ["O", "8c", 0.013, 0.4491, 0.4284], ["O", "8c", 0.1669, 0.096, 0.7275], ["O", "8c", 0.173, 0.3178, 0.4816], ["O", "8c", 0.177, 0.257, 0.1565]], "relaxed_in": "r²SCAN+rVV10", "starting_structure": "a measured one from the Crystallography Open Database"}, "values": {"powder_d_pm_per_V": 0.26, "largest_d_with_pump_and_harmonic_polarised_alike_pm_per_V": 0.35, "light_polarised_for_that_d": "at θ = 55° from z and φ = 45° from x", "d_pm_per_V": {"d14": 0.3}, "refractive_indices_for_light_polarised": {"along a": 1.588, "along b": 1.625, "along c": 1.554}, "miller_ratio_pm_per_V": 0.072}, "ground_state": {"method": "r²SCAN+rVV10", "program": "dft", "energy_above_hull_meV_per_atom": 121, "magnetic_order": "none"}, "run_times": {"this_property": ["r²SCAN DFPT Raman tensors and χ⁽²⁾ with their ground state (50 atoms, 6 k-points, 24-point k-mesh for the density and further k-points of its own for the field's response): 3.2 min on 16 vCPUs (Intel Xeon)."]}}